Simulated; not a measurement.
{"formula": "La4Cu2N", "space_group": "C2/m", "property": "electric field gradients and quadrupole couplings", "method": {"name": "r²SCAN", "program": "dft", "known_error": "In our tests on 74 crystals, none a known magnet or with a U, 83 quadrupole couplings lay typically 10% from the measured ones, but small ones can be far off, and in four salts with nearly degenerate d orbitals Fe's Mössbauer splittings were mostly 1.6 to 3 times too large."}, "notes": ["The gradients are for atoms at rest. Vzz is the tensor's principal value of largest size. A coupling is the size of eQVzz/h, for the isotope's tabulated quadrupole moment Q (Stone, IAEA, INDC(NDS)-0833, 2021). A site's number counts its element's sites in the structure's order.", "The gradients are those of the magnetic state, whose order, uneven filling of the orbitals or slight distortion can give a site a gradient or an asymmetry that the structure's symmetry forbids. Where it makes a site's atoms differ, the largest is given. An NQR line leaves out the hyperfine field of that order, which would split it."], "caution": "Some of these results are doubtful; see the notes after them.", "values": {"sites": {"La1": {"Vzz_1e21_V_per_m2": -11.2, "asymmetry": 0.1, "isotope": "139La", "quadrupole_coupling_size_MHz": 55.7, "highest_NQR_line_MHz": 11.9}, "La2": {"Vzz_1e21_V_per_m2": 18.2, "asymmetry": 0.02, "isotope": "139La", "quadrupole_coupling_size_MHz": 90.8, "highest_NQR_line_MHz": 19.5}, "Cu": {"Vzz_1e21_V_per_m2": -4.64, "asymmetry": 0.37, "Vzz_axis": "at 27° to its shortest bond (to Cu)", "isotope": "63Cu", "quadrupole_coupling_size_MHz": 24.7, "highest_NQR_line_MHz": 12.6}, "N": {"Vzz_1e21_V_per_m2": -0.36, "asymmetry": 0.29, "isotope": "14N", "quadrupole_coupling_size_MHz": 0.177, "highest_NQR_line_MHz": 0.145}}}, "structure": {"cell": {"a": 13.309, "b": 3.873, "c": 8.34, "beta": 125.59}, "sites": [["La", "4i", 0.0876, 0, 0.3676], ["La", "4i", 0.3512, 0, 0.939], ["Cu", "4i", 0.3869, 0, 0.3362], ["N", "2a", 0, 0, 0]], "relaxed_in": "r²SCAN", "starting_structure": "a calculated one from the Alexandria database"}, "ground_state": {"method": "r²SCAN", "program": "dft", "energy_above_hull_meV_per_atom": 34, "magnetic_order": "ferromagnetic", "kind_of_order_is_decided_in_this_method": false}, "notes_on_the_results": {"notes": ["By Löwdin's projections, Cu's d orbitals hold 9.70 electrons, and dxy + dx²−y² − (dxz + dyz)/2 − dz² is 0.00, with z along the axis of Vzz. These counts move charge from anions to cations, so they compare only between sites with like neighbours, and to about 0.03 electron. A positive imbalance makes Vzz more positive, but uneven p orbitals, which aren't counted, often outweigh it.", "At La1, La2 and N, a coarser mesh of k-points may change the gradient by up to a quarter, or by 0.04 × 10²¹ V/m² where it is small.", "The remaining notes are on the crystal's structure and ground state.", "The magnetic order is undecided, since a rougher run with opposed spins, which are slight within the atomic spheres, ended near or below parallel spins and wasn't followed up. DFT often gives a metal weak moments that the real one lacks, so this one's may not be real."]}, "run_times": {"this_property": ["r²SCAN single point with electric field gradients, 2 runs (7 atoms, spin-polarised): 78 s (1,080 k-points) and 2.8 min (2,430 k-points) on 16 vCPUs (AMD EPYC).", "r²SCAN single point (7 atoms, 540 k-points, spin-polarised): 76 s on 16 vCPUs (AMD EPYC).", "Together these used 86 vCPU-minutes."]}}